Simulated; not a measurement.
{"formula": "Zn2GeO4", "space_group": "R-3", "property": "a U for most anions' p and metals' d shells, and the gap", "method": {"name": "ACBN0, starting from the crystal as relaxed in r²SCAN", "program": "Octopus 16.4; Quantum ESPRESSO 7.5", "run_in": "PBEsol+U by ACBN0", "as_run": ["Octopus calculated a U, less its J, for each shell below, from its own orbitals and occupations by ACBN0, self-consistently in PBEsol, without spin or spin–orbit coupling and with no atom moved."], "by_quantity": ["band gap: PBEsol with ACBN0's U's"], "in_general": "ACBN0 gives most anions' p shells and most metals' filled or filling d shells a U, from their Hartree–Fock energy, self-consistently in PBEsol without spin–orbit coupling. Its orbitals aren't orthogonalised, which can change gaps by 1 eV. A magnet starts from its ground state's order, and its orbitals' states aren't searched. On 67 crystals, four magnetic, our tests missed measured gaps by 0.5 eV on average, and by up to 2.4. Octopus calculates the U's and the bands, and Quantum ESPRESSO checks the gap with the same U's. Our own scripts read the gaps from them."}, "notes": ["Octopus calculated a U, less its J, for each shell below, from its own orbitals and occupations by ACBN0, self-consistently in PBEsol, without spin or spin–orbit coupling and with no atom moved.", "The band edges were sought on the k-mesh, and at the ground state's own edges and nearest valleys."], "structure": {"cell": {"a": 14.249, "c": 9.516}, "sites": [["Zn", "18f", 0.0215, 0.2117, 0.0843], ["Zn", "18f", 0.0243, 0.2152, 0.4172], ["Ge", "18f", 0.0196, 0.2143, 0.7498], ["O", "18f", 0.0027, 0.3279, 0.7485], ["O", "18f", 0.0842, 0.2088, 0.9037], ["O", "18f", 0.0877, 0.2106, 0.5976], ["O", "18f", 0.1015, 0.2142, 0.2501]], "relaxed_in": "r²SCAN", "starting_structure": "a measured one from the Crystallography Open Database"}, "values": {"band_gap_by_ACBN0_in_eV": 4.3, "mean_U_of_the_most_electronegative_anion's_p_shell_by_ACBN0_in_eV": 5.9}, "notes_on_the_results": {"notes": ["Hubbard U: Ge 3d 20.55, Zn1 3d 11.23, Zn2 3d 11.32, O1 2p 5.92, O2 2p 5.85, O3 2p 5.95 and O4 2p 5.85 eV. No other shell gets one. A state counts towards a U by its share on that shell, so the U is smaller, often by half, where the shell's band mixes with another.", "Band gap: those U's give 4.30 eV (Quantum ESPRESSO, which checks it, gives 4.33 eV). It is direct. In plain PBEsol, on the same structure, the gap is 2.15 eV."]}, "run_times": {"this_calculation": ["Octopus, PBEsol ACBN0 self-consistent DFT+U ground state with a second run without U (42 atoms, 2×2×2 k-mesh, 52×52×52 real-space grid): 4.6 h on 32 vCPUs (AMD EPYC)."]}}